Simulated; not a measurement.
{"formula": "TiVRhGa", "space_group": "F-43m", "property": "relaxed structure and formation energy", "method": {"name": "r²SCAN", "program": "dft", "known_error": "On alloys and other crystals with few anions or none in our tests, it missed measured formation enthalpies by 0.05 eV per atom and volumes by 1.5% on average. Its competing phases and elements may have used any of our builds. Put on one zero, their energies agreed within 0.13 meV per atom in nine of ten, but about one magnetic run in fifty ended in another state."}, "notes": ["A learned potential took the relaxation's first steps, and DFT finished it. No distortion of lower symmetry was looked for, except any that an order of spins or orbitals brings, so the crystal may be unstable against one.", "The hull is built from a list of measured and predicted phases of these elements, in the same method. Most of those were relaxed by a learned potential and then loosely by DFT, which in a few left the potential's cell as it was.", "In our tests the cohesive energies of 22 transition metals missed by 0.4 eV per atom on average, and a compound carries its elements' errors in proportion.", "Our list of phases has no other structure of this formula, so none was compared.", "r²SCAN can choose the wrong magnetic order, or give one to a crystal that really has none."], "caution": "Some of these results are doubtful; see the notes after them.", "structure": {"cell": {"a": 6.132}, "sites": [["Ti", "4a", 0, 0, 0], ["V", "4c", 0.25, 0.25, 0.25], ["Rh", "4d", 0.75, 0.75, 0.75], ["Ga", "4b", 0.5, 0.5, 0.5]], "relaxed_in": "r²SCAN", "before_relaxation": {"source": "a calculated one from the Alexandria database", "space_group": "F-43m", "cell": {"a": 6.166}, "sites": [["Ti", "4a", 0, 0, 0], ["V", "4c", 0.25, 0.25, 0.25], ["Rh", "4d", 0.75, 0.75, 0.75], ["Ga", "4b", 0.5, 0.5, 0.5]]}}, "values": {"formation_energy_eV_per_atom": -0.708, "energy_above_hull_meV_per_atom": 0, "cohesive_energy_eV_per_atom": 5.12, "band_gap_eV": 0.15, "gap_is_direct": false, "least_direct_gap_eV": 0.52, "density_g_per_cm3": 7.82, "volume_Å3_per_atom": 14.41, "magnetic_order": "ferromagnetic", "kind_of_order_is_decided_in_this_method": true, "net_moment_μB_per_formula_unit": 3.0, "dimensions_of_bonding": 3, "is_polar": false, "nearest_neighbours_Å": {"Ti–Rh": 2.66, "Ti–V": 2.66, "V–Ga": 2.66}, "neighbours": {"Ti": "4 V at 2.66 Å, 4 Rh at 2.66 Å and 6 Ga at 3.07 Å", "V": "4 Ti at 2.66 Å, 4 Ga at 2.66 Å and 6 Rh at 3.07 Å", "Rh": "4 Ti at 2.66 Å, 4 Ga at 2.66 Å and 6 V at 3.07 Å", "Ga": "4 V at 2.66 Å, 4 Rh at 2.66 Å and 6 Ti at 3.07 Å"}, "lowest_mixture_of_other_formulas": [{"formula": "Rh2TiGa", "space_group": "I4/mmm", "share_of_atoms": 0.429, "formation_energy_eV_per_atom": -0.951, "structure_is_from": "OQMD"}, {"formula": "V3Ga", "space_group": "Fm-3m", "share_of_atoms": 0.286, "formation_energy_eV_per_atom": -0.278, "structure_is_from": "our own calculations"}, {"formula": "Ti4VGa3", "space_group": "I4/mcm", "share_of_atoms": 0.191, "formation_energy_eV_per_atom": -0.49, "structure_is_by_analogy": true}, {"formula": "Ti4VRh3", "space_group": "I4/mmm", "share_of_atoms": 0.095, "formation_energy_eV_per_atom": -0.683, "structure_is_by_analogy": true}], "energy_above_that_mixture_meV_per_atom": -62}, "notes_on_the_results": {"notes": ["The formation energy is relative to ω-Ti (lower in r²SCAN than its usual form), bcc V, fcc Rh and α-Ga.", "The band gap runs from the top of the valence bands at Γ in the majority spin to the bottom of the conduction bands at a point near k = (0.52, 0.52, 0) in the other. The least direct gap within one spin lies at Γ. Here k is in the reciprocal axes of the conventional cell.", "Calculated moments can open a gap as narrow as this crystal's in one that is really a metal, as r²SCAN's do in TaSe₂, though a real gap may also be wider."]}, "run_times": {"relaxation_and_ground_state": ["The learned potential PET-OMat, first guess at the structure, which DFT may not use (4 atoms): 10 s on 4 vCPUs (AMD EPYC).", "r²SCAN single point, 11 runs: from 4 s (4 atoms, 6×6×6 k-mesh, light settings) to 22 s (16 atoms, 64 k-points, spin-polarised, light settings) on 4 vCPUs (AMD EPYC), summing to 1.9 min.", "r²SCAN relaxation (4 atoms, 7×7×7 k-mesh, spin-polarised, 4 steps): 9 s on 4 vCPUs (AMD EPYC).", "r²SCAN relaxation (8 atoms, 392 k-points, spin-polarised, 4 steps): 11 s on 16 vCPUs (AMD EPYC).", "r²SCAN single point with band energies, 2 runs (4 atoms, 9×9×9 k-mesh, spin-polarised): 8 s (bands at 9 k-points) and 17 s (bands at 74 k-points) on 4 vCPUs (AMD EPYC).", "Together these used 13 vCPU-minutes."]}}